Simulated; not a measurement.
{"formula": "HfTa2Pd9", "space_group": "I4/mmm", "property": "plasma frequency and Fermi velocity", "method": {"name": "r²SCAN", "program": "The DFT code and BoltzTraP2 26.3.1", "known_error": "In our tests on 28 metals, its plasma frequencies missed the measured ones by 13% in the median and were mostly too high, most of all in the magnets Fe and FeSn, at 1.7 and 2.6 times the measured."}, "notes": ["BoltzTraP2 interpolated the bands from 119 irreducible k-points. The sums over the Fermi surface are at 300 K, without spin–orbit coupling. The plasma frequency is Drude's, unscreened. All electrons are taken to have one mean free path λ, which isn't calculated. Correlations that make electrons heavier are left out."], "structure": {"cell": {"a": 3.918, "c": 24.099}, "sites": [["Hf", "2a", 0, 0, 0], ["Ta", "4e", 0, 0, 0.3333], ["Pd", "2b", 0, 0, 0.5], ["Pd", "4d", 0, 0.5, 0.25], ["Pd", "4e", 0, 0, 0.1681], ["Pd", "8g", 0, 0.5, 0.0863]], "relaxed_in": "r²SCAN", "starting_structure": "a calculated one, made by putting other elements into a structure from the Materials Project or the Crystallography Open Database and relaxing it with the learned potential PET-OMat"}, "values": {"plasma_frequency_eV": 4.21, "rms_fermi_velocity_1e5_m_per_s": 5.8, "resistivity_times_mean_free_path_1e-16_ohm_m2": 17.1, "lowest_plasma_frequency_eV": 3.08, "highest_plasma_frequency_eV": 4.67, "resistivity_times_mean_free_path_along_best_axis_1e-16_ohm_m2": 13.6, "resistivity_times_mean_free_path_along_worst_axis_1e-16_ohm_m2": 35.0}, "ground_state": {"method": "r²SCAN", "program": "dft", "energy_above_hull_meV_per_atom": 19, "magnetic_order": "none"}, "notes_on_the_results": {"notes": ["The plasma frequency is 4.67 eV in the ab plane and 3.08 along c, with a root mean square of 4.21. On their own k-mesh, these sums have 0.31 states per eV and atom at the Fermi level.", "The resistivity times λ is 13.6 × 10⁻¹⁶ Ω m² in the ab plane and 35.0 along c, with a harmonic mean of 17.1."]}, "run_times": {"this_property": ["r²SCAN single point with band energies (12 atoms, 256 k-points, bands at 51 k-points): 23 s on 4 vCPUs (AMD EPYC).", "r²SCAN single point with band energies, 2 runs (12 atoms, 256 k-points): 12 s (bands at 119 k-points) and 26 s (bands at 320 k-points) on 16 vCPUs (AMD EPYC).", "BoltzTraP2, band interpolation and Boltzmann transport, 2 runs (12 atoms, 10 bands): 6 s (51 irreducible k-points) and 6 s (119 irreducible k-points) on 4 vCPUs (Intel Xeon).", "Together these used 12 vCPU-minutes."]}}